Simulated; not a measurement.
{"property": "core-level binding energies and their shifts (XPS)", "surface": "bare C54-TiSi₂(001)", "species": "W(CO)6 (hexacarbonyltungsten), after a reaction on the surface. It is split into C6O5W (bonded to the surface's Si and Ti) and O (bonded to the surface's Si and Ti). Within the adsorbate 1 C–O bond opened.", "structure_from": "r²SCAN+rVV10 in our DFT code relaxed it, after a search with a learned potential. That search was for the whole adsorbate and met this product on the way, so other products may lie lower, and the barrier to it wasn't calculated. In that functional it lies at -4.35 eV from the clean slab and the free adsorbate.", "series": ["Core levels of the products of the adsorption of the metal carbonyls on bare C54-TiSi₂(001), changing the metal", "Core levels of the products of the adsorption of compounds of W on bare C54-TiSi₂(001), changing the ligands", "Core levels of the products of the adsorption of W(CO)6 on bare silicides and aluminides, changing the compound"], "slab": "The slab was cut from the bulk crystal, with 4 atomic layers. The lowest 2 are held at the bulk's places. Here its cell has 32 Ti, 64 Si, W, 6 C and 6 O in all, on 1.57 nm², which makes 0.64 of the added species per nm². This four-layer slab takes a slight (2×1) distortion, which is calculated and not a measured one. The clean face is metastable, as a rearranged form of a slab of 96 atoms lies about 1.1 eV lower in r²SCAN+rVV10.", "definition": "A binding energy is the energy that takes one electron out of that atom's core shell, with the other electrons relaxed and the nuclei held, as in the main line of an X-ray photoelectron spectrum (XPS). It counts from the Fermi level. For a shift from a gas, the clean face's work function is added. A shift is this line less the other, so that a positive one is a higher binding energy. Its initial-state part is the change in the depth of the shell's Kohn–Sham level without a hole, and its final-state part is the rest, which is negative where the hole is better screened. Satellites, multiplets and vibrations are left out.", "method": "Plane-wave PAW DFT in VASP 6.6.1, in r²SCAN, RPBE and PBEsol, all on that one structure, with a cutoff of 450 eV, real-space projectors, Gaussian smearing of 0.15 eV, a Γ-centred 3×3 mesh, and the Coulomb kernel cut off across the vacuum. The PAW files are Ti_sv, Si_GW, W_sv_GW, C and O. Each energy is the difference of two self-consistent total energies, with and without the hole (ΔSCF). The hole is spherical and has no spin, and the rest of the core is frozen. The runs have no spin. The electron goes to the Fermi level. Our own classical correction, for a charge and its mirror image with the calculated dipole, takes out the repulsion of the hole's periodic images. Charges are Bader's, from critic2, and count the hole's own. They're only a rough guide to a shift, since a hole makes its atom's basin swell, and the border between two atoms of one element moves easily. So a species' gain of Bader electrons overstates what the hole draws from the slab, most of all where its atom is bonded to the surface. A bond here is a distance within about 0.4 Å of the sum of two covalent radii.", "scale": "The calculation gives only differences, so each functional is made to match one measured line of each element, which no shift depends on: W 4f7/2 at 31.4 eV from the Fermi level in tungsten (as given by the X-Ray Data Booklet); O 1s at 539.9 eV in H2O gas (as given by Ozaki et al., 2016); C 1s at 290.84 eV in CH4 gas (as given by Wang and Chong, 2025); Ti 2p3/2 at 453.8 eV from the Fermi level in titanium (as given by the X-Ray Data Booklet); Si 2p3/2 at 107.1 eV in SiH4 gas (our estimate from the 107.3 eV that Ozaki et al., 2016 give for Si 2p, which we take for the doublet's centre).", "known_errors": "Our lab check was on faces of metals, clean and with atoms or small molecules. r²SCAN missed 19 measured shifts of the substrate's own top atoms by 0.07 eV on average, or 20% of their mean size (RPBE by 0.06 eV and PBEsol by 0.06 eV), and by 0.1 at most, and had the right sign in 15 of the 15 of 0.2 eV or more. It missed 34 binding energies by 0.20 eV on average, or 0.05% (RPBE by 0.26 eV and PBEsol by 0.27 eV), and by 0.7 at most. In a change of those from one species or surface to another it missed by 0.29 eV, or 23% of the changes' mean size. That met our own marks. It had no case like this one, with such a species on this sort of substrate, so these values' errors may be larger. A transition metal's own line in a compound is less sure: r²SCAN missed 6 measured shifts of Ti, Cr, Fe and Co between gases by 0.45 eV on average, or 18% (HSE06 by 0.30 eV). The scale of W and Ti is set in a metallic crystal, and carries over to other materials less well. On such scales r²SCAN's binding energies of gases were off from measurements by -0.1 to +0.1 eV for Sn, -1.2 to -0.3 eV for Ti, -1.1 to -0.3 eV for Cr, +0.3 to +0.4 eV for Fe and +0.2 to +0.9 eV for Co (at most 0.3%), and no other element was tested. A distance between such a line and another element's has that error too, and shifts between like compounds should be surer. On the molecules by which we chose the PAW files, r²SCAN's shifts differed on average from those of all-electron PySCF, whose whole core relaxes, by 0.07 eV for W (1%; 4 molecules; 0.03 eV in the final-state part alone), 0.03 eV for O (2%; 8 molecules; 0.05 eV in the final-state part alone), 0.05 eV for C (1%; 10 molecules; 0.03 eV in the final-state part alone), 0.09 eV for Ti (3%; 3 molecules; 0.10 eV in the final-state part alone) and 0.18 eV for Si (7%; 6 molecules; 0.11 eV in the final-state part alone). In tests on Al, Cu or Ru, a line moved by 0.02 eV on average and 0.07 at most with the holes twice as far apart, at the same coverage (6 holes, in PBEsol); by 0.01 eV on average and 0.02 at most with a finer k-mesh (6 holes, in PBEsol); by 0.04 eV on average and 0.14 at most with a cutoff of 600 eV and exact projectors (6 holes, in r²SCAN). At the top of a tall species the holes' distance moved one by 0.11 eV. No thicker slab of a metal was tested. No shift of a surface species from a free molecule was checked against measurements, and such a one also has the error of the face's vacuum level. The lines are for this coverage, and include the field of the species in the other cells. In three PBEsol tests outside metals, a quarter of the coverage moved a line by 0.14 to 0.37 eV, or 14 to 27% of the species' change to the vacuum level. A line also depends on its structure: bonds 0.02 Å shorter moved one molecule's Hf 4f by 0.22 eV.", "not_calculated": "The lines of 3 further sorts of atom in or beside the species.", "substrate": {"about": "Its own lines are of a hole in a supercell of 108 atoms of the bulk crystal, at the slab's calculated lattice. The scales' crystals have lattices of their own, so even a pure metal's line can differ a little from the one that sets its scale.", "binding_energy_eV": {"Ti 2p3/2": {"r²SCAN": 453.35, "RPBE": 453.39, "PBEsol": 453.36}, "Si 2p3/2": {"r²SCAN": 98.97, "RPBE": 99.08, "PBEsol": 99.16}}, "clean_face's_work_function_eV": {"r²SCAN": 3.76, "RPBE": 3.66, "PBEsol": 3.84}, "work_function_with_the_species_in_r²SCAN_eV": 4.35}, "lines": [{"line": "W 4f7/2", "atom": "W1", "which_is": "W in C6O5W, bonded to 6 C", "atoms_like_it_with_itself": 1, "bond_lengths_ang": {"C": [1.99, 2.0, 2.02, 2.06, 2.08, 2.28]}, "height_over_the_clean_face's_outermost_heavy_atom_ang": 2.9, "binding_energy_eV": {"r²SCAN": 31.74, "RPBE": 31.69, "PBEsol": 31.65}, "in_r²SCAN": {"bader_charge_without_and_with_the_hole_e": [1.56, 1.27], "species'_gain_of_bader_electrons_with_the_hole": 0.65, "correction_for_the_hole's_images_already_included_eV": -0.02}}, {"line": "O 1s", "atom": "O2", "which_is": "O, bonded to 2 Si and Ti of the surface", "atoms_like_it_with_itself": 1, "bond_lengths_ang": {"surface Si": [1.77, 1.78], "surface Ti": [2.14]}, "height_over_the_clean_face's_outermost_heavy_atom_ang": 0.8, "binding_energy_eV": {"r²SCAN": 531.31, "RPBE": 531.22, "PBEsol": 531.41}, "in_r²SCAN": {"bader_charge_without_and_with_the_hole_e": [-1.61, -1.01], "species'_gain_of_bader_electrons_with_the_hole": 0.43, "correction_for_the_hole's_images_already_included_eV": 0.0}}, {"line": "C 1s", "atom": "C3", "which_is": "C in C6O5W, bonded to W, and to 2 Si and 2 Ti of the surface", "atoms_like_it_with_itself": 1, "bond_lengths_ang": {"W": [2.28], "surface Si": [1.83, 1.84], "surface Ti": [2.21, 2.5]}, "height_over_the_clean_face's_outermost_heavy_atom_ang": 0.8, "binding_energy_eV": {"r²SCAN": 282.72, "RPBE": 282.84, "PBEsol": 283.08}, "in_r²SCAN": {"bader_charge_without_and_with_the_hole_e": [-2.21, -2.08], "species'_gain_of_bader_electrons_with_the_hole": 0.75, "correction_for_the_hole's_images_already_included_eV": 0.0}}, {"line": "O 1s", "atom": "O4", "which_is": "O in C6O5W, bonded to C, and to Ti of the surface", "atoms_like_it_with_itself": 2, "bond_lengths_ang": {"C": [1.18], "surface Ti": [2.27]}, "height_over_the_clean_face's_outermost_heavy_atom_ang": 2.3, "binding_energy_eV": {"r²SCAN": 533.09, "RPBE": 532.94, "PBEsol": 533.08}, "in_r²SCAN": {"bader_charge_without_and_with_the_hole_e": [-1.24, -0.8], "species'_gain_of_bader_electrons_with_the_hole": 0.72, "range_of_the_like_atoms'_initial-state_shifts_from_this_one_eV": [0.0, 0.18], "correction_for_the_hole's_images_already_included_eV": -0.01}}, {"line": "O 1s", "atom": "O5", "which_is": "O in C6O5W, bonded to C", "atoms_like_it_with_itself": 2, "bond_lengths_ang": {"C": [1.15]}, "height_over_the_clean_face's_outermost_heavy_atom_ang": 6.0, "doubt": "The hole draws much of an electron from the slab, although it lies over 4 Å above the surface. That state may be weak in a spectrum, whose main line would then lie higher.", "binding_energy_eV": {"r²SCAN": 532.79, "RPBE": 532.68, "PBEsol": 532.78}, "in_r²SCAN": {"bader_charge_without_and_with_the_hole_e": [-1.14, -0.72], "species'_gain_of_bader_electrons_with_the_hole": 0.71, "range_of_the_like_atoms'_initial-state_shifts_from_this_one_eV": [0.0, 0.08], "correction_for_the_hole's_images_already_included_eV": -0.06}}, {"line": "O 1s", "atom": "O6", "which_is": "O in C6O5W, bonded to C", "atoms_like_it_with_itself": 1, "bond_lengths_ang": {"C": [1.14]}, "height_over_the_clean_face's_outermost_heavy_atom_ang": 3.7, "binding_energy_eV": {"r²SCAN": 533.33, "RPBE": 533.18, "PBEsol": 533.26}, "in_r²SCAN": {"bader_charge_without_and_with_the_hole_e": [-1.15, -0.74], "species'_gain_of_bader_electrons_with_the_hole": 0.82, "correction_for_the_hole's_images_already_included_eV": -0.01}}, {"line": "C 1s", "atom": "C7", "which_is": "C in C6O5W, bonded to O and W", "atoms_like_it_with_itself": 2, "bond_lengths_ang": {"O": [1.15], "W": [2.0]}, "height_over_the_clean_face's_outermost_heavy_atom_ang": 4.9, "doubt": "The hole draws much of an electron from the slab, although it lies over 4 Å above the surface. That state may be weak in a spectrum, whose main line would then lie higher.", "binding_energy_eV": {"r²SCAN": 286.21, "RPBE": 285.99, "PBEsol": 286.2}, "in_r²SCAN": {"bader_charge_without_and_with_the_hole_e": [0.83, 0.15], "species'_gain_of_bader_electrons_with_the_hole": 0.81, "range_of_the_like_atoms'_initial-state_shifts_from_this_one_eV": [0.0, 0.14], "correction_for_the_hole's_images_already_included_eV": -0.01}}, {"line": "C 1s", "atom": "C8", "which_is": "C in C6O5W, bonded to O and W", "atoms_like_it_with_itself": 3, "bond_lengths_ang": {"O": [1.18], "W": [1.99]}, "height_over_the_clean_face's_outermost_heavy_atom_ang": 2.5, "binding_energy_eV": {"r²SCAN": 286.0, "RPBE": 285.8, "PBEsol": 286.03}, "in_r²SCAN": {"bader_charge_without_and_with_the_hole_e": [0.67, -0.03], "species'_gain_of_bader_electrons_with_the_hole": 0.98, "range_of_the_like_atoms'_initial-state_shifts_from_this_one_eV": [-0.03, 0.34], "correction_for_the_hole's_images_already_included_eV": 0.0}}, {"line": "Ti 2p3/2", "atom": "Ti9", "which_is": "surface Ti bonded to 8 Si, and to O and C of the species", "atoms_like_it_with_itself": 1, "bond_lengths_ang": {"Si": "2.59 to 3.01", "species O": [2.32], "species C": [2.5]}, "height_over_the_clean_face's_outermost_heavy_atom_ang": 0.0, "binding_energy_eV": {"r²SCAN": 454.04, "RPBE": 454.03, "PBEsol": 454.01}, "shifts": [{"from": "the substrate's own line", "eV": {"r²SCAN": 0.68, "RPBE": 0.64, "PBEsol": 0.65}, "initial-state_part_in_r²SCAN_eV": 1.08, "final-state_part_in_r²SCAN_eV": -0.4}], "in_r²SCAN": {"bader_charge_without_and_with_the_hole_e": [1.35, 0.95], "correction_for_the_hole's_images_already_included_eV": 0.0}}, {"line": "Si 2p3/2", "atom": "Si10", "which_is": "surface Si bonded to 2 Si and 3 Ti, and to O of the species", "atoms_like_it_with_itself": 1, "bond_lengths_ang": {"Si": [2.43, 2.56], "Ti": [2.63, 2.64, 2.78], "species O": [1.78]}, "height_over_the_clean_face's_outermost_heavy_atom_ang": -0.1, "binding_energy_eV": {"r²SCAN": 99.8, "RPBE": 99.86, "PBEsol": 99.96}, "shifts": [{"from": "the substrate's own line", "eV": {"r²SCAN": 0.83, "RPBE": 0.78, "PBEsol": 0.8}, "initial-state_part_in_r²SCAN_eV": 0.84, "final-state_part_in_r²SCAN_eV": -0.01}], "in_r²SCAN": {"bader_charge_without_and_with_the_hole_e": [0.15, -0.35], "correction_for_the_hole's_images_already_included_eV": 0.0}}, {"line": "Ti 2p3/2", "atom": "Ti11", "which_is": "surface Ti bonded to 8 Si, and to O of the species", "atoms_like_it_with_itself": 1, "bond_lengths_ang": {"Si": "2.59 to 2.85", "species O": [2.27]}, "height_over_the_clean_face's_outermost_heavy_atom_ang": 0.1, "binding_energy_eV": {"r²SCAN": 453.95, "RPBE": 453.94, "PBEsol": 453.91}, "shifts": [{"from": "the substrate's own line", "eV": {"r²SCAN": 0.6, "RPBE": 0.54, "PBEsol": 0.55}, "initial-state_part_in_r²SCAN_eV": 0.95, "final-state_part_in_r²SCAN_eV": -0.35}], "in_r²SCAN": {"bader_charge_without_and_with_the_hole_e": [1.31, 0.91], "correction_for_the_hole's_images_already_included_eV": 0.0}}, {"line": "Ti 2p3/2", "atom": "Ti12", "which_is": "surface Ti bonded to 7 Si, and to O of the species", "atoms_like_it_with_itself": 1, "bond_lengths_ang": {"Si": "2.52 to 2.81", "species O": [2.14]}, "height_over_the_clean_face's_outermost_heavy_atom_ang": -0.1, "binding_energy_eV": {"r²SCAN": 453.83, "RPBE": 453.84, "PBEsol": 453.81}, "shifts": [{"from": "the substrate's own line", "eV": {"r²SCAN": 0.47, "RPBE": 0.45, "PBEsol": 0.45}, "initial-state_part_in_r²SCAN_eV": 0.8, "final-state_part_in_r²SCAN_eV": -0.33}], "in_r²SCAN": {"bader_charge_without_and_with_the_hole_e": [1.29, 0.89], "correction_for_the_hole's_images_already_included_eV": 0.0}}], "agreement_of_the_functionals": {"shifts_whose_sign_they_agree_on": 4, "shifts_whose_sign_they_disagree_on": 0, "their_mean_span": "0.05 eV, or 7% of the shifts' mean size"}, "clean_face's_top_atoms'_binding_energies_in_r²SCAN_eV": ["Si bonded to 2 Si and 4 Ti, 0.1 Å deep: 99.04", "Ti bonded to 8 Si, 0.1 Å deep: 453.74", "Ti bonded to 10 Si, 2.2 Å deep: 453.35", "Ti bonded to 10 Si, 2.1 Å deep: 453.68", "Si bonded to 2 Si and 5 Ti, 2.2 Å deep: 99.11"], "structure": {"about": "In Å, with z along the outward normal. The atoms with lines are numbered, and the rest of the species and the slab's nearest atoms follow.", "cell_ang": [[12.547, 0.0, 0.0], [-1.763, 12.492, 0.0], [0.0, 0.0, 23.0]], "atoms": ["W1 0.00 0.00 0.00", "O2 -1.21 3.46 -2.08", "C3 0.01 -0.91 -2.09", "O4 2.26 2.14 -0.63", "O5 0.54 0.49 3.07", "O6 -2.34 -2.05 0.84", "C7 0.33 0.33 1.95", "C8 1.41 1.35 -0.42", "Ti9 1.79 -2.48 -2.89", "Si10 -2.69 2.98 -2.95", "Ti11 2.74 2.24 -2.85", "Ti12 -0.87 5.37 -2.99", "C -1.51 -1.34 0.51", "C 1.31 -1.51 -0.26", "O 2.03 -2.38 -0.59", "C -1.48 1.42 0.09", "O -2.31 2.18 0.33", "Si 0.21 3.05 -3.07", "Si -1.00 -2.19 -2.92", "Si 1.22 0.04 -3.10", "Ti -1.51 0.46 -2.92", "Si -2.11 1.90 -5.05", "Si -1.30 6.69 -5.10", "Si -0.37 4.08 -5.13", "Si -4.25 0.95 -2.81", "Si 2.31 3.55 -5.05", "Si 1.42 -1.22 -5.12", "Si 2.34 -3.80 -5.05", "Si 3.71 -0.16 -2.99", "Ti -3.04 4.55 -5.04", "Si 3.25 0.95 -5.10", "Ti -5.22 3.72 -2.98", "Si -1.71 7.91 -2.94", "Si 4.54 4.21 -2.94", "Si 0.94 7.35 -2.93", "Si 1.85 4.95 -2.91", "Si 5.47 1.81 -2.91", "Si -3.61 6.03 -2.99", "Si 4.58 -3.22 -3.00", "Si -4.77 2.40 -5.07", "Ti -0.37 -3.27 -5.12"]}, "run_times": ["the ground state of a slab in VASP, in PBEsol and then RPBE and then r²SCAN (109 atoms): 4,640 s on 16 vCPUs (Intel Xeon).", "a core hole of a slab in VASP, in PBEsol and then RPBE and then r²SCAN, 10 runs (109 atoms): 4,929 to 12,434 s each on 16 vCPUs (AMD EPYC, Intel Xeon).", "a ground state or a core hole in VASP, with no result as it passed its time limit, 2 runs: 25,204 s each on 16 vCPUs (Intel Xeon).", "a core hole of a slab in VASP, in PBEsol and then RPBE and then r²SCAN, 2 runs (109 atoms): 2,887 to 3,350 s each on 32 vCPUs (AMD EPYC)."]}